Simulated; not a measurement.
{"formula": "Mn3Ni", "space_group": "P4/mmm", "property": "relaxed structure and formation energy", "method": {"name": "r²SCAN", "program": "dft", "known_error": "On magnetic metals in our tests, it missed measured formation enthalpies by 0.08 eV per atom and volumes by 2% on average. Its competing phases and elements may have used any of our builds. Put on one zero, their energies agreed within 0.13 meV per atom in nine of ten, but about one magnetic run in fifty ended in another state."}, "notes": ["A learned potential took the relaxation's first steps, and DFT finished it. No distortion of lower symmetry was looked for, except any that an order of spins or orbitals brings, so the crystal may be unstable against one.", "The hull is built from a list of measured and predicted phases of these elements, in the same method. Most of those were relaxed by a learned potential and then loosely by DFT, which in a few left the potential's cell as it was.", "In our tests the cohesive energies of 22 transition metals missed by 0.4 eV per atom on average, and a compound carries its elements' errors in proportion.", "The states at the Fermi level are averaged over about 0.1 eV.", "A label such as Mn1 counts that element's sites, in the structure's order.", "The formation energy is relative to antiferromagnetic δ-Mn (lower in r²SCAN than its usual form) and ferromagnetic fcc Ni.", "r²SCAN can give a metal moments that are too large, or that the real one lacks, and can choose the wrong order.", "r²SCAN's large moments on Mn made several metals' volumes over 5% too large in our tests."], "caution": "Some of these results are doubtful; see the notes after them.", "values": {"formation_energy_eV_per_atom": -0.14, "energy_above_hull_meV_per_atom": 7, "cohesive_energy_eV_per_atom": 3.72, "band_gap_eV": 0.0, "states_at_fermi_level_per_eV_per_atom": 0.69, "unenhanced_sommerfeld_coefficient_mJ_per_K2_per_mol_of_atoms": 1.62, "density_g_per_cm3": 6.87, "volume_Å3_per_atom": 13.51, "magnetic_order": "ferrimagnetic", "kind_of_order_is_decided_in_this_method": true, "net_moment_μB_per_formula_unit": 4.79, "dimensions_of_bonding": 3, "is_polar": false, "nearest_neighbours_Å": {"Mn–Ni": 2.55, "Mn–Mn": 2.66}, "neighbours": {"Mn1": "12 Mn (8 at 2.66 and 4 at 2.95 Å)", "Mn2": "4 Ni at 2.55 Å and 9 Mn (4 at 2.66, 1 at 2.91 and 4 at 2.95 Å)", "Ni": "8 Mn at 2.55 Å and 4 Ni at 2.95 Å"}, "lowest_mixture_of_other_formulas": [{"formula": "Mn3Ni2", "space_group": "P4/mmm", "share_of_atoms": 0.625, "formation_energy_eV_per_atom": -0.235, "structure_is_by_analogy": true}, {"formula": "Mn", "share_of_atoms": 0.375}], "energy_above_that_mixture_meV_per_atom": 7}, "structure": {"cell": {"a": 2.954, "c": 6.195}, "sites": [["Mn", "1a", 0, 0, 0], ["Mn", "2h", 0.5, 0.5, 0.2652], ["Ni", "1b", 0, 0, 0.5]], "relaxed_in": "r²SCAN", "before_relaxation": {"source": "a calculated one from the Alexandria database", "space_group": "Pmmm", "cell": {"a": 2.589, "b": 3.481, "c": 5.179}, "sites": [["Mn", "1a", 0, 0, 0], ["Mn", "2t", 0.5, 0.5, 0.2519], ["Ni", "1c", 0, 0, 0.5]]}}, "notes_on_the_results": {"notes": ["The crystal's relaxation moved far from the starting structure.", "The crystal's relaxation began in space group Pmmm with 4 atoms in the primitive cell, and ended within 0.03 Å of the higher symmetry of space group P4/mmm.", "Another structure of this formula, one built by analogy with a form of Mn₃Co, in space group P6_3/mmc, lies 15 meV per atom above the crystal."]}, "run_times": {"relaxation_and_ground_state": ["The learned potential PET-OMat, first guess at the structure, which DFT may not use (4 atoms): 8 s on 4 vCPUs (AMD EPYC).", "r²SCAN single point, 26 runs (spin-polarised): from 11 s (4 atoms, 210 k-points) to 35 s (8 atoms, 288 k-points, light settings) on 4 vCPUs (Intel Xeon), summing to 8.7 min.", "r²SCAN relaxation (4 atoms, 864 k-points, spin-polarised, 30 steps): 7.5 min on 16 vCPUs (Intel Xeon).", "r²SCAN relaxation, 7 runs (spin-polarised): from 7 s (4 atoms, 648 k-points, 9 steps) to 39 s (8 atoms, 336 k-points, 11 steps) on 16 vCPUs, summing to 2.6 min.", "r²SCAN single point with band energies (4 atoms, 3,840 k-points, bands at 600 k-points, spin-polarised): 8 s on 16 vCPUs (AMD EPYC).", "Together these used 3.3 vCPU-hours."]}}